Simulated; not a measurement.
{"formula": "Na2Ga2GeS6", "space_group": "Fdd2", "property": "an insulator's quasiparticle gap, as photoemission measures it", "method": {"name": "G₀W₀, starting from the crystal as relaxed in r²SCAN", "program": "dft", "settings": {"start": "r²SCAN"}, "as_run": ["G₀W₀ from r²SCAN, by the DFT code, on the structure that r²SCAN relaxed in the DFT code, with the screening's full dependence on frequency and without spin–orbit coupling or phonons."], "by_quantity": ["band gap, least direct gap: G₀W₀ from r²SCAN"], "in_general": "One step of many-body perturbation theory corrects a starting functional's band edges for screened exchange and correlation. Excitons, phonons and spin–orbit coupling, which usually lower absorption edges, are left out. Started from r²SCAN it averaged 0.1 eV above 24 simple solids' measured gaps, and started from HSE06 0.3, scattering by 0.2. From r²SCAN, shallow filled d levels left gaps too narrow, by 1.4 eV in CuCl and 0.5 in ZnO, probably partly because our basis is incomplete. The DFT code calculates the quasiparticle levels. Our own scripts extrapolate them in plane waves and k-points, interpolate the corrections onto the crystal's denser bands, and for heavy atoms may estimate spin–orbit coupling from its effect in r²SCAN."}, "notes": ["G₀W₀ from r²SCAN, by the DFT code, on the structure that r²SCAN relaxed in the DFT code, with the screening's full dependence on frequency and without spin–orbit coupling or phonons."], "values": {"band_gap_by_G₀W₀_from_r²SCAN_in_eV": 4.54, "least_direct_gap_by_G₀W₀_from_r²SCAN_in_eV": 4.54, "excess_of_the_least_direct_gap_over_the_band_gap_by_G₀W₀_from_r²SCAN_in_eV": 0}, "structure": {"cell": {"a": 12.588, "b": 22.667, "c": 7.322}, "sites": [["Na", "16b", 0.0834, 0.2049, 0], ["Ga", "16b", 0.1092, 0.1171, 0.538], ["Ge", "8a", 0, 0, 0.2536], ["S", "16b", 0.0502, 0.4251, 0.5806], ["S", "16b", 0.0643, 0.3612, 0.0689], ["S", "16b", 0.1109, 0.2735, 0.6763]], "relaxed_in": "r²SCAN", "starting_structure": "a measured one from the Crystallography Open Database"}, "notes_on_the_results": {"notes": ["Band gap by G₀W₀: 4.54 eV, direct, at Γ.", "In r²SCAN, G₀W₀'s two edge states lie 3.25 eV apart. With bare exact exchange in place of r²SCAN's exchange and correlation they would lie 10.2 eV apart, so screening takes back 5.6 eV. The quasiparticles' weights Z are 0.77 at the top and 0.81 at the bottom.", "Convergence: 15 k-points, with the screening and the empty bands cut off at 100 eV, give an unconverged 4.51 eV. Extrapolating the mesh, from 8 and 15 points, changes that by 0.00 eV. Extrapolating the basis, by runs with harder PAW files and cutoffs of up to 260 eV on a coarser mesh, and by a remainder that is fitted to higher cutoffs in small cells, changes it by +0.03 eV. The numerical error is about ±0.05 eV, mostly from the basis.", "Spin–orbit coupling changes r²SCAN's gap by under 0.02 eV."], "on_the_method": {"caveats": ["The numerical error is about ±0.05 eV, mostly from the basis."], "uncertainty_of_the_calculation": {"band gap": "0.05 eV"}}}, "run_times": {"this_calculation": ["G₀W₀@r²SCAN quasiparticle energies with their ground state, 4 runs (22 atoms): from 51 s (2×2×2 k-mesh, 1,280 bands, 100 eV screening cutoff) to 4.6 min (15 k-points, 1,280 bands, 100 eV screening cutoff) on 16 vCPUs, summing to 12 min.", "G₀W₀@r²SCAN quasiparticle energies with their ground state (22 atoms, 3 k-points, 1,280 bands, 100 eV screening cutoff): 1.9 min on 4 vCPUs (Intel Xeon).", "G₀W₀@r²SCAN quasiparticle energies with their ground state (22 atoms, 3 k-points, 5,083 bands, 260 eV screening cutoff): 6.1 min on 60 vCPUs (AMD EPYC).", "r²SCAN single point with band energies (22 atoms, 21 k-points, bands at 6 k-points): 17 s on 4 vCPUs (AMD EPYC).", "r²SCAN+SOC single point with band energies (22 atoms, 21 k-points, with a search for the band edges over many further k-points): 29 s on 16 vCPUs (AMD EPYC).", "Together these used 9.4 vCPU-hours."]}}